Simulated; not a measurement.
{"fragment": "C2H5", "formula": "C2H5", "face": "Ru(10-11)", "about": "Part of a network of reactions for the thermal atomic layer deposition of Ru on itself. The slab was cut from the crystal at rev-vdW-DF2's lattice (a = 2.711, c = 4.276 Å), and is 6.5 Å thick, with its lowest 50% of atoms held. In rev-vdW-DF2 its surface energy is 10% above that of the lowest face that was tried, (0001). In rev-vdW-DF2's tests of this slab with Cl, CO and an adatom, a finer k-mesh than the energies' moved an energy of adsorption by up to 0.02 eV (1.0%), a wider cell (where the site was the same) by 0.008 eV (0.4%), and more held layers by 0.09 eV (4.8%), where the percentages are of those energies' mean size.", "method": "Plane-wave PAW DFT. rev-vdW-DF2 made the structures and vibrations, from starts that learned potentials proposed, and r²SCAN+rVV10, optB88-vdW and RPBE are single points on those structures. optB88-vdW is close kin to rev-vdW-DF2, so their agreement shows little, and RPBE has no dispersion, so it binds large fragments too weakly. A star marks what is adsorbed. Each fragment is alone in its cell on a clean face, where a film that grows is crowded and rough. Energies are electronic, with no zero-point energy unless they say so. The slab is Ru56, with its lowest 28 atoms held, in a cell of 0.93 nm² by 22.5 Å, with a dipole correction. Its k-mesh is 2×2 shifted for structures and 3×3 for energies, which are extrapolated from a Gaussian smearing of 0.2 eV. Each energy had a search for lower electronic states. rev-vdW-DF2's also tested for a magnet, and the other methods have spin only where it found one. Free molecules and solids were relaxed in rev-vdW-DF2 too, in cells and meshes of their own, and each method has one cutoff for them and the slab. Atoms count as bonded within 1.22 times the sum of their covalent radii plus 0.1 Å, and hollows of different stacking aren't told apart. Wavenumbers are with the slab held still, so by the reduced mass the stretch of a bond to one of its atoms is too low, by up to about half where that atom is much the lighter.", "search": "The learned potential PET-MAD relaxed 40 starts, which were made by docking it at random sites. It then tried 16 changes to the lowest. Another learned potential relaxed 96 more starts. DFT relaxed 5 of the proposed structures.", "known_errors": ["Against 9 binding energies of H, O and small molecules on Ru, Rh and Ir, derived from measurements, the mean absolute error was 0.33 eV (29% of the mean size) in rev-vdW-DF2, 0.49 (43%) in r²SCAN+rVV10, 0.33 (29%) in optB88-vdW and 0.29 (25%) in RPBE. In rev-vdW-DF2, all of them were too strong. RPBE's error is mostly that of NH₃ and two alkanes, which it binds too weakly or not at all. In rev-vdW-DF2, 7 differences between them of over 0.2 eV (0.61 on average) were 25% off, and 100% had the right sign. So rev-vdW-DF2 missed our pass mark (0.2 eV and 25%, with differences under 50% off and 85% right in sign). Trends between faces are barely tested. No measured case had a halogen, a precursor or a large ligand, or was on Mo or a compound.", "A random 75 early fragments were searched again, about three times as hard and from another seed. In rev-vdW-DF2 that found a state over 0.1 eV lower (3% of a mean formation energy) in 6 of them, by at most 0.8 eV. The larger ones among them had had about 50 to 65 starts on PET-MAD, where later ones have 112."], "first_starts_that_became_something_else_on_PET-MAD": {"C2H4* + H*": 1}, "formation_energy_eV": {"reaction": "2 CH4(g) → C2H5* + 1.5 H2(g)", "rev-vdW-DF2": 0.52, "r²SCAN+rVV10": 0.47, "optB88-vdW": 0.61, "RPBE": 1.43, "range": "0.96 eV, 127% of their mean size (0.14 eV without RPBE)", "signs": "agree"}, "in_rev-vdW-DF2": {"bonded": "C to 3 Ru; H to 1 Ru (×2)", "bonds_to_the_slab_Å": {"C1–Ru(s)": [2.17, 2.35, 2.36], "H2–Ru(s)": [1.93], "H3–Ru(s)": [1.93]}, "own_bonds_Å": {"C1–H2": 1.17, "C1–H3": 1.17, "C1–C4": 1.54, "C4–H5": 1.1, "C4–H6": 1.1, "C4–H7": 1.1}, "bader_charge_e": -0.27, "bader_charges_e": {"C1": -0.3, "H2": -0.03, "H3": -0.03, "C4": 0.04, "H5": 0.02, "H6": 0.01, "H7": 0.02}, "work_function_eV": {"clean": 5.2, "with_it": 4.66}, "d_band_centre_of_the_bonded_atoms_when_clean_eV": -1.38, "largest_move_of_a_slab_atom_Å": 0.05, "wavenumbers_cm-1": "82 130 198 201 298 356 559 945 974 980 1125 1343 1351 1382 1426 1428 2274 2292 2920 2992 3020", "poses_and_their_eV_above_it_on_the_structures_mesh": [["C to 3 Ru; H to 1 Ru (×2)", 0.0], ["C to 3 Ru; H to 1 Ru (×2); C to 1 Ru", 0.02], ["C to 3 Ru; H to 1 Ru (×2)", 0.04], ["C to 2 Ru; H to 1 Ru", 0.16]], "structure_Å": "C1 0.00 0.00 1.60; H2 0.69 -0.90 1.85; H3 0.70 0.90 1.85; C4 -1.02 0.00 2.76; H5 -1.66 -0.89 2.70; H6 -0.50 0.00 3.73; H7 -1.65 0.90 2.70; Ru(s) -1.13 0.00 -0.26; Ru(s) 1.06 1.39 0.02; Ru(s) 1.06 -1.40 0.02"}, "run_times": ["a search for a fragment's poses with the learned potential PET-MAD (63 atoms): 235 s on 16 vCPUs (Intel Xeon).", "relaxations with a learned potential, and not DFT (63 atoms): 13 s on one shared H100.", "rev-vdW-DF2 relaxation of a slab, 6 runs (56 to 63 atoms): 27 to 190 s each on 16 vCPUs (AMD EPYC, Intel Xeon).", "rev-vdW-DF2 single point on a slab, with a search for lower electronic states, 4 runs (56 to 63 atoms): 19 to 685 s each on 16 vCPUs (AMD EPYC, Intel Xeon).", "r²SCAN+rVV10 single point on a slab, with a search for lower electronic states, 2 runs (56 to 63 atoms): 134 to 138 s each on 16 vCPUs (AMD EPYC).", "optB88-vdW single point on a slab, with a search for lower electronic states, 2 runs (56 to 63 atoms): 38 to 45 s each on 16 vCPUs (AMD EPYC).", "RPBE single point on a slab, with a search for lower electronic states, 2 runs (56 to 63 atoms): 56 to 65 s each on 16 vCPUs (Intel Xeon).", "rev-vdW-DF2 force constants of an adsorbate by finite differences in the DFT code, 2 runs (63 atoms): 255 to 272 s each on 16 vCPUs (AMD EPYC)."]}